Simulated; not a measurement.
{"formula": "ZrGaAl6", "space_group": "Cmmm", "property": "plasma frequency and Fermi velocity", "method": {"name": "r²SCAN", "program": "The DFT code and BoltzTraP2 26.3.1", "known_error": "In our tests on 28 metals, its plasma frequencies missed the measured ones by 13% in the median and were mostly too high, most of all in the magnets Fe and FeSn, at 1.7 and 2.6 times the measured."}, "notes": ["BoltzTraP2 interpolated the bands from 11970 irreducible k-points. The sums over the Fermi surface are at 300 K, without spin–orbit coupling. The plasma frequency is Drude's, unscreened. All electrons are taken to have one mean free path λ, which isn't calculated. Correlations that make electrons heavier are left out.", "These are the figures of the magnetic order that is given, and can change much with that order."], "caution": "The crystal's structure or ground state is in some doubt; see the notes after the results.", "values": {"plasma_frequency_eV": 5.45, "rms_fermi_velocity_1e5_m_per_s": 7.51, "resistivity_times_mean_free_path_1e-16_ohm_m2": 13.8, "lowest_plasma_frequency_eV": 4.76, "highest_plasma_frequency_eV": 6.12, "resistivity_times_mean_free_path_along_best_axis_1e-16_ohm_m2": 11.2, "resistivity_times_mean_free_path_along_worst_axis_1e-16_ohm_m2": 16.3}, "structure": {"cell": {"a": 5.938, "b": 9.453, "c": 4.832}, "sites": [["Zr", "2a", 0, 0, 0], ["Ga", "2b", 0.5, 0, 0], ["Al", "4e", 0.25, 0.25, 0], ["Al", "4h", 0.2823, 0, 0.5], ["Al", "4j", 0, 0.2245, 0.5]], "relaxed_in": "r²SCAN", "starting_structure": "a calculated one from the Alexandria database"}, "ground_state": {"method": "r²SCAN", "program": "dft", "energy_above_hull_meV_per_atom": 121, "magnetic_order": "antiferromagnetic", "kind_of_order_is_decided_in_this_method": false}, "notes_on_the_results": {"notes": ["The plasma frequency is 6.12 eV along b, 5.39 along a and 4.76 along c, with a root mean square of 5.45. On their own k-mesh, these sums have 0.34 states per eV and atom at the Fermi level.", "The resistivity times λ is 11.2 × 10⁻¹⁶ Ω m² along b, 15.1 along a and 16.3 along c, with a harmonic mean of 13.8.", "The remaining notes are on the crystal's structure and ground state.", "The magnetic order is undecided, since the lowest states are too close to rank with confidence. DFT often gives a metal weak moments that the real one lacks, so this one's may not be real."]}, "run_times": {"this_property": ["r²SCAN single point with band energies, 29 runs (16 atoms, 336 k-points, spin-polarised): from 18 s (bands at 86 k-points) to 1.7 min (bands at 863 k-points) on 16 vCPUs, summing to 24 min.", "BoltzTraP2, band interpolation and Boltzmann transport, 4 runs (16 atoms, 18 bands): from 10 s (86 irreducible k-points) to 41 s (1,620 irreducible k-points) on 4 vCPUs (Intel Xeon), summing to 1.8 min.", "BoltzTraP2, band interpolation and Boltzmann transport, 2 runs (16 atoms, 18 bands): 64 s (4,312 irreducible k-points) and 7.0 min (11,970 irreducible k-points) on 32 vCPUs (AMD EPYC).", "Together these used 11 vCPU-hours."]}}